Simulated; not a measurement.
{"formula": "NaMnTeO6", "space_group": "P-31c", "property": "relaxed structure and formation energy", "method": {"name": "r²SCAN", "program": "dft", "known_error": "On oxides and halides in our tests, it missed measured formation enthalpies by 0.07 eV per atom and volumes by 1% on average. Its competing phases and elements may have used any of our builds. Put on one zero, their energies agreed within 0.13 meV per atom in nine of ten, but about one magnetic run in fifty ended in another state."}, "notes": ["A learned potential took the relaxation's first steps, and DFT finished it. No distortion of lower symmetry was looked for, except any that an order of spins or orbitals brings, so the crystal may be unstable against one.", "The values with spin–orbit coupling rest on a further run, with no atom moved and the spins started along c. All the others leave it out.", "The hull is built from a list of measured and predicted phases of these elements, in the same method. Most of those were relaxed by a learned potential and then loosely by DFT, which in a few left the potential's cell as it was.", "In our tests the cohesive energies of 22 transition metals missed by 0.4 eV per atom on average, and a compound carries its elements' errors in proportion.", "Our list of phases has no other structure of this formula, so none was compared.", "r²SCAN can choose the wrong magnetic order, or give one to a crystal that really has none."], "caution": "Some of these results are doubtful; see the notes after them.", "values": {"formation_energy_eV_per_atom": -1.418, "energy_above_hull_meV_per_atom": 102, "cohesive_energy_eV_per_atom": 4.04, "band_gap_eV": 0.08, "gap_is_direct": false, "least_direct_gap_eV": 0.12, "density_g_per_cm3": 4.45, "volume_Å3_per_atom": 12.5, "magnetic_order": "ferromagnetic", "kind_of_order_is_decided_in_this_method": false, "net_moment_μB_per_formula_unit": 2.0, "formation_energy_with_spin_orbit_eV_per_atom": -1.41, "band_gap_with_spin_orbit_eV": 0.08, "dimensions_of_bonding": 3, "is_polar": false, "nearest_neighbours_Å": {"Mn–O": 1.86, "Te–O": 1.93, "Na–O": 2.43}, "neighbours": {"Na": "6 O at 2.43 Å [NaO₆ octahedron, angles 86 to 94°]", "Mn": "6 O at 1.86 Å [MnO₆ octahedron, angles 82 to 98°]", "Te": "6 O at 1.93 Å [TeO₆ octahedron, angles 79 to 98°]", "O": "1 Mn at 1.86 Å, 1 Te at 1.93 Å (Mn–O–Te 100°) and 1 Na at 2.43 Å"}, "shortest_distances_of_other_pairs_Å": {"Na–Mn": 3.88}, "lowest_mixture_of_other_formulas": [{"formula": "Na2MnTeO6", "space_group": "P-31c", "share_of_atoms": 0.556, "formation_energy_eV_per_atom": -1.757, "structure_is_from": "OQMD"}, {"formula": "TeO3", "space_group": "R-3c", "share_of_atoms": 0.222, "formation_energy_eV_per_atom": -0.932, "structure_is_from": "the Materials Project"}, {"formula": "MnO2", "space_group": "P4_2/mnm", "share_of_atoms": 0.167, "formation_energy_eV_per_atom": -2.008, "structure_is_from": "the Materials Project"}, {"formula": "O2", "space_group": "C2/m", "share_of_atoms": 0.056, "formation_energy_eV_per_atom": -0.028, "structure_is_from": "the Materials Project"}], "energy_above_that_mixture_meV_per_atom": 102}, "structure": {"cell": {"a": 5.025, "c": 10.287}, "sites": [["Na", "2b", 0, 0, 0], ["Mn", "2c", "1/3", "2/3", 0.25], ["Te", "2d", "2/3", "1/3", 0.25], ["O", "12i", 0.0102, 0.3845, 0.1468]], "relaxed_in": "r²SCAN", "before_relaxation": {"source": "a calculated one from the Alexandria database", "space_group": "P-31c", "cell": {"a": 5.134, "c": 10.402}, "sites": [["Na", "2b", 0, 0, 0], ["Mn", "2c", "1/3", "2/3", 0.25], ["Te", "2d", "2/3", "1/3", 0.25], ["O", "12i", 0.0037, 0.3746, 0.1468]]}}, "notes_on_the_results": {"notes": ["Through its 6 O, Na shares corners with 6 Mn and 6 Te. Through its 6 O, Mn shares edges with 3 Te, and corners with 6 Na. Through its 6 O, Te shares edges with 3 Mn, and corners with 6 Na.", "The formation energy is relative to bcc Na, antiferromagnetic δ-Mn (lower in r²SCAN than its usual form), trigonal Te and O₂ molecules.", "The magnetic order is undecided, since the lowest states are too close to rank with confidence.", "A distortion to a lower symmetry strains the crystal by up to 1.8% and shifts atoms by up to 0.05 Å, which is averaged out in the structure that is given. Before that averaging, Mn has 6 O (2 at 1.81, 2 at 1.89 and 2 at 1.90 Å).", "The band gap is indirect, from a point near k = (0.53, −0.08, 0.33) to a point near k = (0.28, 0, 0). Both edges of the gap belong to the majority spin. The least direct gap within one spin lies at a point near k = (0.39, 0, 0). Here k is in the reciprocal axes of the conventional cell.", "Spin–orbit coupling changes the gap by at most a third, and on average narrows the direct gaps by under a third of the least one, so the bands are taken not to be inverted by it.", "Without a U, the gap in r²SCAN of a compound with moments on an open d shell can be several times too narrow."]}, "run_times": {"relaxation_and_ground_state": ["The learned potential PET-OMat, first guess at the structure, which DFT may not use (18 atoms): 15 s on 4 vCPUs (Intel Xeon).", "r²SCAN single point, 5 runs (18 atoms): from 15 s (150 k-points, light settings) to 37 s (150 k-points, spin-polarised, light settings) on 4 vCPUs (Intel Xeon), summing to 1.8 min.", "r²SCAN single point, 26 runs (spin-polarised): from 7 s (18 atoms, 150 k-points, light settings) to 98 s (36 atoms, 300 k-points) on 16 vCPUs, summing to 11 min.", "r²SCAN relaxation, 4 runs (spin-polarised): from 22 s (18 atoms, 256 k-points, 7 steps) to 86 s (36 atoms, 54 k-points, 9 steps) on 16 vCPUs (Intel Xeon), summing to 3.6 min.", "r²SCAN single point with band energies, 4 runs (18 atoms, spin-polarised): from 28 s (120 k-points, bands at 21 k-points) to 73 s (384 k-points, bands at 286 k-points) on 16 vCPUs (Intel Xeon), summing to 2.8 min.", "r²SCAN+SOC single point with band energies, 2 runs (18 atoms, 120 k-points): 49 s (bands at 21 k-points) and 60 s (with a search for the band edges over many further k-points) on 16 vCPUs (Intel Xeon).", "Together these used 5.1 vCPU-hours."]}}